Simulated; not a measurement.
{"formula": "ZrZn2", "space_group": "Fd-3m", "property": "relaxed structure and ground state", "method": {"name": "r²SCAN+rVV10", "program": "dft", "in_general": "The crystal is relaxed with density functional theory in a plane-wave PAW code, using r²SCAN+rVV10, with spin. That is r²SCAN, a meta-GGA functional, with the nonlocal rVV10 term for dispersion forces. DFT starts from a learned potential's guess (PET-MAD or PET-OMat) where that lies near the starting structure, and from the starting structure too where the guess goes far. A few collinear magnetic orders are tried wherever a moment survives, and the relaxation keeps the starting symmetry unless such an order lowers it. All this is at 0 K, for perfectly ordered crystals, without zero-point energy, spin–orbit coupling or a Hubbard U."}, "structure": {"origin_choice": 2, "cell": {"a": 7.326}, "sites": [["Zr", "8a", 0.125, 0.125, 0.125], ["Zn", "16d", 0.5, 0.5, 0.5]], "relaxed_in": "r²SCAN+rVV10", "starting_structure": "a measured one from the Crystallography Open Database", "before_relaxation": {"space_group": "Fd-3m", "origin_choice": 2, "cell": {"a": 7.397}, "sites": [["Zr", "8a", 0.125, 0.125, 0.125], ["Zn", "16d", 0.5, 0.5, 0.5]]}}, "values": {"volume_Å3_per_atom": 16.38, "density_g_per_cm3": 7.5, "formation_energy_eV_per_atom": -0.38, "cohesive_energy_eV_per_atom": 3.5, "band_gap_eV": 0.0, "magnetic_order": "ferromagnetic", "net_spin_moment_μB_per_formula_unit": 1.1, "largest_atomic_spin_moment_μB": 0.69}, "measured": ["Measured at an unlisted temperature: a = 7.397 Å (Schreurs et al., Materials Research Bulletin 24, 1141, 1989; COD 1540924). The relaxed volume is 2.9% smaller."], "notes_on_the_results": {"notes": ["Relaxed ZrZn₂: space group Fd-3m, 6 atoms in the primitive cell, 16.38 Å³ per atom, 7.50 g/cm³", "Neighbours: Zr has 12 Zn at 3.04 Å and 4 Zr at 3.17 Å. Zn has 6 Zn at 2.59 Å and 6 Zr at 3.04 Å [icosahedron].", "Formation energy: −0.380 eV per atom, from ω-Zr (space group P6/mmm, lower in r²SCAN+rVV10 than its usual form) and hcp Zn (space group P6_3/mmc).", "Magnetism: ferromagnetic, with a net moment of 1.10 μB per formula unit (μ₀M = 0.260 T). The moments within atomic spheres, whose radii are about 0.4 of each atom's shortest bond and so grow with it, are Zr 0.69 μB.", "This is the lowest state found from seven collinear starts. On the structure relaxed from parallel spins, rougher runs with fewer k-points give the states these energies in meV per Zr, by the share of Zr–Zr pairs that are opposed: parallel, 0; 1/4 at 3.17 Å and 7/12 at 6.07 Å (0.5 μB on Zr), +53; 1/4 at 3.17 Å and 3/4 at 6.07 Å, +57; half at 3.17 Å and half at 6.07 Å (0.4 μB on Zr), +82. With each relaxed and with the full k-points, the best other state lies 51 meV per Zr higher. The list leaves out further states, from +109 up.", "Band gap (r²SCAN+rVV10): none, so it is a metal. The density of states at the Fermi level, averaged over about 0.1 eV, is 0.44 per eV per atom. Its spin polarisation is 10%, in favour of the majority spin."]}, "run_times": {"this_calculation": ["r²SCAN+rVV10 single point, 6 runs (6 atoms): from 4 s (7×7×7 k-mesh, light settings) to 9 s (1,024 k-points, spin-polarised) on 4 vCPUs (AMD EPYC), summing to 34 s.", "r²SCAN+rVV10 single point, 5 runs (spin-polarised): from 9 s (12 atoms, 256 k-points, light settings) to 13 s (12 atoms, 500 k-points) on 16 vCPUs, summing to 55 s.", "r²SCAN+rVV10 relaxation (6 atoms, 7×7×7 k-mesh, spin-polarised, 4 steps): 8 s on 4 vCPUs (AMD EPYC).", "r²SCAN+rVV10 relaxation (12 atoms, 196 k-points, spin-polarised, 5 steps): 20 s on 16 vCPUs (Intel Xeon).", "r²SCAN+rVV10 single point (6 atoms, 7×7×7 k-mesh, spin-polarised, light settings): 16 s on 4 vCPUs (AMD EPYC).", "r²SCAN+rVV10 single point with band energies (6 atoms, 1,024 k-points, bands at 96 k-points, spin-polarised): 8 s on 16 vCPUs (Intel Xeon).", "Together these used 26 vCPU-minutes."]}}